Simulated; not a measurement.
{"formula": "InBF4", "space_group": "Pnma", "property": "Seebeck coefficient against doping and temperature", "of": {"carriers": "holes"}, "method": {"name": "Boltzmann equation at a constant relaxation time, on HSE06's bands with spin–orbit coupling, as our own script fitted them to its levels and r²SCAN's", "program": "The DFT code and BoltzTraP2 26.3.1", "known_error": "In our only tests with gaps over 1 eV in r²SCAN, on three oxides and TiCoSb, whose gaps reach 2.2 eV, it fell short of all 14 measured coefficients, typically by a third. Our checks add no k-points between the lines that a note describes, so a value can occasionally be off by several times what they show, above all where many bands cross near an edge, as in a supercell."}, "notes": ["Each mass is that of one parabolic band with as many holes and the same conductivity or Seebeck coefficient.", "The values without an axis are for grains of all orientations side by side.", "While one sign of carrier conducts, the coefficient depends on how the relaxation time changes with energy, and not on its length. The second set of values has scattering in proportion to the density of states, which in doped crystals missed measurements by more, nearly always falling short, and sometimes had the wrong sign.", "Doping only moves the Fermi level in the static crystal's bands, which is crude at 10²¹ per cm³. Phonon drag and polarons are left out, and whether the crystal can be so doped or so heated isn't calculated.", "The remaining notes are on the crystal's structure and ground state.", "The gap of a halide in r²SCAN is typically 25 to 35% too narrow, by our tests."], "caution": "Some of these results are doubtful; see the notes after them.", "structure": {"cell": {"a": 9.054, "b": 5.606, "c": 7.282}, "sites": [["In", "4c", 0.184, 0.25, 0.1697], ["B", "4c", 0.0694, 0.25, 0.6844], ["F", "4c", 0.1858, 0.25, 0.557], ["F", "4c", 0.4333, 0.25, 0.9038], ["F", "8d", 0.0821, 0.0458, 0.7967]], "relaxed_in": "r²SCAN", "starting_structure": "a measured one from the Crystallography Open Database"}, "values": {"net_doping_per_cm3": [1e+18, 1e+19, 1e+20, 1e+21], "seebeck_coefficient_microvolt_per_K": {"300 K": [819, 620, 422, 226], "600 K": [872, 674, 475, 276], "900 K": [892, 694, 495, 295]}, "seebeck_coefficient_with_scattering_by_density_of_states_microvolt_per_K": {"300 K": [812, 614, 417, 230], "600 K": [918, 720, 522, 326], "900 K": [959, 760, 562, 363]}, "seebeck_coefficient_by_axis_microvolt_per_K": {"a": {"300 K": [816, 617, 419, 221], "600 K": [860, 662, 463, 263], "900 K": [878, 680, 481, 281]}, "b": {"300 K": [802, 603, 405, 211], "600 K": [872, 674, 476, 278], "900 K": [898, 700, 501, 302]}, "c": {"300 K": [867, 668, 470, 272], "600 K": [902, 704, 505, 304], "900 K": [914, 716, 517, 316]}}, "conductivity_over_relaxation_time_1e18_per_ohm_m_s": {"300 K": [0.0039, 0.039, 0.39, 3.8], "600 K": [0.0037, 0.037, 0.37, 3.7], "900 K": [0.0036, 0.036, 0.36, 3.6]}, "conductivity_over_relaxation_time_by_axis_1e18_per_ohm_m_s": {"a": {"300 K": [0.0063, 0.063, 0.63, 6.2], "600 K": [0.0057, 0.057, 0.57, 5.6], "900 K": [0.0052, 0.052, 0.52, 5.2]}, "b": {"300 K": [0.0037, 0.037, 0.37, 3.5], "600 K": [0.0033, 0.033, 0.33, 3.2], "900 K": [0.0033, 0.033, 0.33, 3.2]}, "c": {"300 K": [0.0017, 0.017, 0.17, 1.8], "600 K": [0.0022, 0.022, 0.22, 2.3], "900 K": [0.0025, 0.025, 0.25, 2.5]}}, "fermi_level_below_the_valence_band_top_eV": {"300 K": [-0.19, -0.13, -0.07, 0.0], "600 K": [-0.42, -0.3, -0.18, -0.05], "900 K": [-0.66, -0.48, -0.3, -0.11]}, "conductivity_mass_in_electron_masses": {"300 K": [7.2, 7.2, 7.2, 7.3], "600 K": [7.6, 7.6, 7.6, 7.6], "900 K": [7.7, 7.7, 7.7, 7.8]}, "seebeck_mass_in_electron_masses": {"300 K": [12, 12, 12, 12], "600 K": [9.4, 9.4, 9.3, 9.0], "900 K": [7.3, 7.3, 7.3, 7.1]}, "highest_power_factor_over_relaxation_time_1e10_W_per_m_K2_s": {"300 K": 20, "600 K": 28, "900 K": 32}, "doping_at_that_power_factor_per_cm3": {"300 K": 1e+21, "600 K": 1e+21, "900 K": 1e+21}, "seebeck_coefficient_at_that_power_factor_microvolt_per_K": {"300 K": 226, "600 K": 276, "900 K": 295}, "gap_of_these_bands_eV": 5.33}, "ground_state": {"method": "r²SCAN", "program": "dft", "energy_above_hull_meV_per_atom": 0, "magnetic_order": "none"}, "notes_on_the_results": {"notes": ["The holes are so heavy that they may hop rather than move in bands, which the calculation assumes.", "The bands are r²SCAN's, corrected by a fit to HSE06's own levels at 36 k-points. Near the edges the fit misses a point that is left out of it by about 1 meV, on average.", "The bands have a gap of 5.33 eV, against a gap of 4.64 eV in r²SCAN with spin–orbit coupling.", "Within 0.3 eV of their top, the valence bands have maxima at the zone-boundary point k = (0, 0.5, 0) (one valley, shared by 2 bands), at a point near k = (0, 0.25, 0) (2 valleys, 0.10 eV lower) and at the zone-boundary point k = (0.5, 0.5, 0.5) (one valley, 0.11 eV lower). Here k is in the reciprocal axes of the conventional cell. Valleys with a barrier of under 15 meV between them count as one. Where two bands cross, the interpolation can make the crossing look like a valley.", "The sums count the calculated bands' states within 1.2 eV of the band edges, with BoltzTraP2's limit on the Fermi function's argument (fd._FD_XMAX) set to 60. For the second set, our script finds the mean squared velocity at each energy in bins of 0.005 meV, on up to eight randomly shifted k-meshes.", "BoltzTraP2 interpolated the bands from 900 k-points that symmetry leaves distinct, and misses further points near the edges by about 1 meV. The crystal's lattice planes lie up to 9.1 Å apart, so each k-point near a band edge was put on a line of 16 across the zone, at right angles to those planes. As a check, the sums were repeated with lines of half as many, and with a Fourier series that is smoother from one line to the next, each time with other random shifts. That changes the given tables of Seebeck coefficients and conductivities by 4% or less, with a coefficient's size taken as at least 86 μV/K and at most 500.", "The highest power factor is sought among the dopings of 10¹⁷ to 10²¹ per cm³ that give the coefficient the carriers' own sign, and leave the Fermi level within 0.5 eV of the gap. At 300, 600 and 900 K it is still rising at one of those limits."]}, "run_times": {"this_property": ["r²SCAN+SOC single point with band energies, 13 runs (24 atoms, 24 k-points): from 17 s (bands at 6 k-points) to 3.3 min (bands at 85 k-points) on 16 vCPUs, summing to 22 min.", "Gaussian-process model of a hybrid's correction to the bands, 3 runs: 2 to 3 s each on 4 vCPUs (AMD EPYC), summing to 7 s.", "HSE06+SOC single point with band energies, 3 runs (24 atoms, 12 k-points, light settings): from 96 s (bands at 9 k-points) to 2.4 min (bands at 12 k-points) on 32 vCPUs (AMD EPYC), summing to 5.7 min.", "BoltzTraP2, band interpolation and Boltzmann transport, 3 runs (24 atoms, 9 bands): from 19 s to 19 s (both of those: 900 irreducible k-points) on 4 vCPUs (Intel Xeon), summing to 57 s.", "BoltzTraP2, band interpolation and search for valleys (24 atoms, 9 bands, 222 irreducible k-points): 4 s on 4 vCPUs (Intel Xeon).", "Together these used 9.0 vCPU-hours."]}}